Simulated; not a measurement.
{"formula": "RhPdAl", "space_group": "I4mm", "property": "relaxed structure and formation energy", "method": {"name": "r²SCAN", "program": "dft", "known_error": "On alloys and other crystals with few anions or none in our tests, it missed measured formation enthalpies by 0.05 eV per atom and volumes by 1.5% on average. Its competing phases and elements may have used any of our builds. Put on one zero, their energies agreed within 0.13 meV per atom in nine of ten, but about one magnetic run in fifty ended in another state."}, "notes": ["A learned potential took the relaxation's first steps, and DFT finished it. No distortion of lower symmetry was looked for, except any that an order of spins or orbitals brings, so the crystal may be unstable against one.", "The hull is built from a list of measured and predicted phases of these elements, in the same method. Most of those were relaxed by a learned potential and then loosely by DFT, which in a few left the potential's cell as it was.", "In our tests the cohesive energies of 22 transition metals missed by 0.4 eV per atom on average, and a compound carries its elements' errors in proportion.", "The states at the Fermi level are averaged over about 0.1 eV.", "The formation energy is relative to fcc Rh, fcc Pd (ferromagnetic in r²SCAN, unlike the real metal; the moments lower that metal by about 10 meV per Pd atom) and fcc Al.", "Our list of phases has no other structure of this formula, so none was compared."], "structure": {"cell": {"a": 2.887, "c": 10.035}, "sites": [["Rh", "2a", 0, 0, 0], ["Pd", "2a", 0, 0, 0.303], ["Al", "2a", 0, 0, 0.6441]], "relaxed_in": "r²SCAN", "before_relaxation": {"source": "a calculated one from the Alexandria database", "space_group": "I4mm", "cell": {"a": 2.934, "c": 9.984}, "sites": [["Rh", "2a", 0, 0, 0], ["Pd", "2a", 0, 0, 0.3023], ["Al", "2a", 0, 0, 0.6429]]}}, "values": {"formation_energy_eV_per_atom": -0.725, "energy_above_hull_meV_per_atom": 84, "cohesive_energy_eV_per_atom": 5.1, "band_gap_eV": 0.0, "states_at_fermi_level_per_eV_per_atom": 0.47, "unenhanced_sommerfeld_coefficient_mJ_per_K2_per_mol_of_atoms": 1.11, "density_g_per_cm3": 9.39, "volume_Å3_per_atom": 13.94, "magnetic_order": "none", "dimensions_of_bonding": 3, "is_polar": true, "nearest_neighbours_Å": {"Rh–Al": 2.5, "Pd–Al": 2.59}, "neighbours": {"Rh": "4 Al at 2.50 Å, 5 Pd (4 at 2.84 and 1 at 3.04 Å) and 4 Rh at 2.89 Å", "Pd": "4 Al at 2.59 Å, 5 Rh (4 at 2.84 and 1 at 3.04 Å) and 4 Pd at 2.89 Å", "Al": "4 Rh at 2.50 Å, 4 Pd at 2.59 Å and 4 Al at 2.89 Å [distorted cuboctahedron]"}, "lowest_mixture_of_other_formulas": [{"formula": "Pd13Al5", "space_group": "C2/m", "share_of_atoms": 0.462, "formation_energy_eV_per_atom": -0.714, "structure_is_by_analogy": true}, {"formula": "RhAl", "space_group": "Pm-3m", "share_of_atoms": 0.41, "formation_energy_eV_per_atom": -1.167, "structure_is_from": "the Materials Project"}, {"formula": "Rh", "share_of_atoms": 0.128}], "energy_above_that_mixture_meV_per_atom": 84}, "notes_on_the_results": {"notes": ["No lower state came from starting with parallel or opposed spins."]}, "run_times": {"relaxation_and_ground_state": ["The learned potential PET-MAD, first guess at the structure, which DFT may not use (3 atoms): 13 s on 4 vCPUs (Intel Xeon).", "r²SCAN single point, 8 runs: from 6 s (3 atoms, 800 k-points, light settings) to 22 s (6 atoms, 400 k-points, spin-polarised, light settings) on 4 vCPUs (Intel Xeon), summing to 95 s.", "r²SCAN relaxation (3 atoms, 972 k-points, 5 steps): 11 s on 4 vCPUs (Intel Xeon).", "r²SCAN relaxation (3 atoms, 6,561 k-points, 5 steps): 13 s on 16 vCPUs (AMD EPYC).", "r²SCAN single point with band energies (3 atoms, 1,125 k-points, bands at 544 k-points): 12 s on 4 vCPUs (AMD EPYC).", "Together these used 12 vCPU-minutes."]}}